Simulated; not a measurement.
{"formula": "Y3Fe4CmO12", "space_group": "Pm", "property": "relaxed structure and formation energy", "method": {"name": "r²SCAN+U (U = 2.5 eV on Fe)", "program": "dft", "known_error": "On oxides and halides with a U in our tests, it missed measured formation enthalpies by 0.03 eV per atom and volumes by 1% on average."}, "notes": ["DFT took every step of the relaxation. No distortion of lower symmetry was looked for, except any that an order of spins or orbitals brings, so the crystal may be unstable against one.", "The values with spin–orbit coupling rest on a further run, with no atom moved and the spins started along c. All the others leave it out. With Pa to Cm we haven't tested the coupling's effect on the formation energy against measurement, and it can differ much between functionals and between programs.", "The hull is built from a list of measured and predicted phases of these elements, in the same method. Most of those were relaxed by a learned potential and then loosely by DFT, which in a few left the potential's cell as it was.", "The energies of the metals with a U, and of O₂, F₂ and Cl₂, each have a shift that is fitted to measured formation enthalpies.", "The density takes Cm's mass number as 247.", "A label such as Y1 counts that element's sites, in the structure's order.", "Our list of phases has no other structure of this formula, so none was compared.", "Nearly all the compounds of Cm from which the hull is built are copies of like elements' compounds, so a missing competing phase is likelier than usual.", "Curium has no stable isotope, so this crystal is radioactive.", "In our tests on oxides, the gap in r²SCAN with a U missed measured ones by 0.5 eV on average, and was about as often too wide as too narrow.", "With spin–orbit coupling a gap in r²SCAN+U is usually too narrow, so it needn't be nearer the real one than the gap without.", "r²SCAN+U can choose the wrong magnetic order, or give one to a crystal that really has none."], "caution": "Some of these results are doubtful; see the notes after them.", "structure": {"cell": {"a": 5.318, "b": 7.663, "c": 5.613, "beta": 89.92}, "sites": [["Y", "1a", 0, 0, 0], ["Y", "1a", 0.4638, 0, 0.5036], ["Y", "1b", 0.5004, 0.5, 0.6369], ["Fe", "2c", 0.4819, 0.2474, 0.0697], ["Fe", "2c", 0.9808, 0.2482, 0.5684], ["Cm", "1b", 0.9648, 0.5, 0.1317], ["O", "1a", 0.5952, 0, 0.1127], ["O", "1a", 0.8696, 0, 0.6089], ["O", "1b", 0.0927, 0.5, 0.5407], ["O", "1b", 0.3853, 0.5, 0.0305], ["O", "2c", 0.1754, 0.1908, 0.2662], ["O", "2c", 0.2844, 0.1906, 0.7685], ["O", "2c", 0.6714, 0.3046, 0.377], ["O", "2c", 0.783, 0.3012, 0.8682]], "relaxed_in": "r²SCAN+U (U = 2.5 eV on Fe)", "before_relaxation": {"source": "a guess, made by putting other elements into another crystal's structure, with its cell estimated from like compounds, by learned potentials and a fit to DFT's volumes", "space_group": "Pm", "cell": {"a": 5.315, "b": 7.672, "c": 5.621, "beta": 90.04}, "sites": [["Y", "1a", 0, 0, 0], ["Y", "1a", 0.461, 0, 0.5021], ["Y", "1b", 0.5005, 0.5, 0.6387], ["Fe", "2c", 0.4818, 0.2487, 0.0698], ["Fe", "2c", 0.9801, 0.2491, 0.5692], ["Cm", "1b", 0.9634, 0.5, 0.1364], ["O", "1a", 0.5961, 0, 0.113], ["O", "1a", 0.8654, 0, 0.6115], ["O", "1b", 0.0958, 0.5, 0.5331], ["O", "1b", 0.3735, 0.5, 0.0283], ["O", "2c", 0.173, 0.1902, 0.2661], ["O", "2c", 0.2867, 0.1901, 0.7671], ["O", "2c", 0.6713, 0.3079, 0.3756], ["O", "2c", 0.786, 0.3067, 0.8713]]}}, "values": {"formation_energy_eV_per_atom": -2.829, "energy_above_hull_meV_per_atom": 3, "band_gap_eV": 2.5, "gap_is_direct": false, "least_direct_gap_eV": 2.53, "density_g_per_cm3": 6.75, "volume_Å3_per_atom": 11.44, "magnetic_order": "ferrimagnetic", "kind_of_order_is_decided_in_this_method": false, "net_moment_μB_per_formula_unit": 7.0, "formation_energy_with_spin_orbit_eV_per_atom": -2.826, "band_gap_with_spin_orbit_eV": 2.02, "dimensions_of_bonding": 3, "is_polar": true, "nearest_neighbours_Å": {"Fe–O": 2.0, "Y–O": 2.24, "Cm–O": 2.31}, "neighbours": {"Y1, Y2 and Y3": "8 O at 2.24 to 2.74 Å [1 more O at 3.20 to 3.23 Å]", "Fe1 and Fe2": "6 O at 2.00 to 2.05 Å [FeO₆ octahedron, angles 87 to 93°]", "Cm": "8 O at 2.31 to 2.73 Å [1 more O at 3.13 Å]", "O1 and O2": "2 Fe at 2.00 Å (142 to 143° apart) and 2 Y at 2.24 to 2.30 Å", "O3 and O4": "2 Fe at 2.01 to 2.03 Å (145 to 148° apart), 1 Y at 2.24 to 2.29 Å and 1 Cm at 2.31 to 2.40 Å", "O5": "2 Fe at 2.01 and 2.03 Å (145° apart), 2 Y at 2.29 and 2.50 Å and 1 Cm at 2.73 Å", "O6": "2 Fe at 2.02 and 2.04 Å (146° apart) and 3 Y (1 at 2.29, 1 at 2.47 and 1 at 2.74 Å)", "O7": "2 Fe at 2.01 and 2.05 Å (144° apart), 2 Y at 2.28 and 2.68 Å and 1 Cm at 2.56 Å", "O8": "2 Fe at 2.00 and 2.02 Å (147° apart), 1 Cm at 2.33 Å and 2 Y at 2.50 and 2.69 Å"}, "shortest_distances_of_other_pairs_Å": {"Y–Fe": 3.08, "Fe–Cm": 3.12, "Y–Y": 3.72, "Y–Cm": 3.72, "Fe–Fe": 3.79}, "lowest_mixture_of_other_formulas": [{"formula": "YFeO3", "space_group": "Pnma", "share_of_atoms": 0.75, "formation_energy_eV_per_atom": -2.871, "structure_is_from": "the Materials Project"}, {"formula": "FeCmO3", "space_group": "Pnma", "share_of_atoms": 0.25, "formation_energy_eV_per_atom": -2.718, "structure_is_by_analogy": true}], "energy_above_that_mixture_meV_per_atom": 3}, "notes_on_the_results": {"notes": ["Through its 8 O, Y1 shares faces with 2 Fe, edges with 2 Y, 4 Fe and 2 Cm, and corners with 6 Y and 2 Fe. Through its 8 O, Y2 shares faces with 2 Fe, edges with 4 Y and 4 Fe, and corners with 2 Y, 2 Fe and 4 Cm. Through its 8 O, Y3 shares faces with 2 Fe, edges with 2 Y, 4 Fe and 2 Cm, and corners with 4 Y, 2 Fe and 2 Cm. Through its 6 O, Fe1 shares faces with 2 Y, edges with 2 Y and 2 Cm, and corners with 2 Y and 6 Fe (Fe–O–Fe 142 to 148°). Through its 6 O, Fe2 shares faces with 1 Y and 1 Cm, edges with 4 Y, and corners with 1 Y, 6 Fe (Fe–O–Fe 143 to 147°) and 1 Cm. Through its 8 O, Cm shares faces with 2 Fe, edges with 4 Y and 4 Fe, and corners with 6 Y and 2 Fe.", "The formation energy is relative to hcp Y (ferromagnetic in r²SCAN, unlike the real metal; the moments lower that metal by about 40 meV per Y atom), Fe's fitted energy, antiferromagnetic distorted double hcp Cm and O₂'s fitted energy.", "The relaxed crystal is itself among the listed phases, one built by analogy with a form of GdY₃Fe₄O₁₂.", "The magnetic order is undecided, since most of the net moment is that of Cm spins, alone or in chains or layers, on which the other spins' couplings largely cancel, and no order was obtained that differs only in that these alternate.", "Occupations of the d shells' natural orbitals, out of 1 for each spin, with U = 2.5 eV on Fe: Fe1, majority 1.00 × 3, 0.99 × 2 and minority 0.28, 0.27, 0.10 × 2, 0.09; Fe2, majority 1.00 × 3, 0.99 × 2 and minority 0.28, 0.27, 0.10, 0.09 × 2.", "The band gap runs from the top of the valence bands at the zone-boundary point k = (0, 0.5, 0.5) in the majority spin to the bottom of the conduction bands at the zone-boundary point k = (0.5, 0.5, 0) in the other. The least direct gap within one spin lies at the zone-boundary point k = (0.5, 0.5, 0). Here k is in the reciprocal axes of the conventional cell."]}, "run_times": {"relaxation_and_ground_state": ["r²SCAN+U single point, 30 runs (spin-polarised): from 60 s (20 atoms, 24 k-points, light settings) to 7.8 min (20 atoms, 54 k-points) on 4 vCPUs (Intel Xeon), summing to 65 min.", "r²SCAN+U single point, 20 runs (spin-polarised): from 16 s (40 atoms, 16 k-points, light settings) to 3.8 min (20 atoms, 180 k-points) on 16 vCPUs, summing to 15 min.", "r²SCAN+U relaxation, 3 runs (20 atoms, spin-polarised): from 3.8 min (36 k-points, 7 steps) to 16 min (180 k-points, 14 steps) on 16 vCPUs, summing to 24 min.", "r²SCAN+U search for the lowest filling of the orbitals (20 atoms, 12 k-points, spin-polarised, light settings): 3.1 min on 4 vCPUs (Intel Xeon).", "r²SCAN+U single point with band energies, 3 runs (20 atoms, spin-polarised): from 55 s (24 k-points, bands at 15 k-points) to 6.1 min (180 k-points, bands at 157 k-points) on 16 vCPUs (Intel Xeon), summing to 11 min.", "r²SCAN+U+SOC single point with band energies, 2 runs (20 atoms, 24 k-points): 6.8 min (bands at 15 k-points) and 33 min (with a search for the band edges over many further k-points) on 16 vCPUs (Intel Xeon).", "Together these used 28 vCPU-hours."]}}